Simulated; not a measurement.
{"material": "amorphous Sn₄₇Ga₂₅Zn₂₃In₅ oxide", "family": "amorphous oxide semiconductors", "design": {"base": "Sn", "second": "In", "second_percent": 5, "third": "Zn", "third_percent": 23, "fourth": "Ga", "fourth_percent": 25}, "nominal_atomic_percent": {"Ga": 9.54, "In": 1.91, "O": 61.83, "Sn": 17.94, "Zn": 8.78}, "method": "One cell of this glass, which learned potentials quenched from the melt and DFT then relaxed. One cell's values scatter about the glass's. Springs kept the hot anions from pairing. So fast a quench leaves more disorder than a real glass has, and the composition may really crystallise or unmix. VASP then calculated the cells in r²SCAN+rVV10 at one k-point, without spin. A cell counts as relaxed if no force is over 0.15 eV/Å. A learned potential proposes how the ions follow a strain or a field, and directions in which it slides are pinned. That can leave one cell's modulus a fifth too high. The moduli are Voigt's averages, an upper bound. Neighbours are counted within 1.32 times the cation's usual distance to its three nearest anions, and their means are over the cations. The mean bond length averages each kind of bond's median. The formation energy is from the elements' crystals and molecules, whose runs had their own cutoff and k-meshes, with no correction. The electrons' responses are plain r²SCAN's. The spectrum is of independent electrons on a finer mesh, with the empty bands raised by HSE06's shift. Tauc's line is fitted where α is 30,000 to 200,000 per cm, and no gap is given where it ends well below the cells' lowest transitions. The index is at 633 nm, from ε∞ in a finite field, with that spectrum's dispersion.", "check_against_measurements": {"summary": "Against measurements on dense films and bulk glasses of oxides and oxynitrides, this method's mean error, and its root-mean-square error in a change, were: density 1% low and 5% (45 cases); Young's modulus 18% low and 21% (29 cases); index 1% high and 3% (34 cases); dielectric constant κ 3% low and 37% (76 cases); Tauc gap 13% low and 23% (31 cases, and 1 with no value). Over amorphous materials of all sorts, they were 1% high and 2% for 50 bond lengths, and 1% high and 13% for 53 coordination numbers. No formation energy or thermal conductivity was compared.", "properties": {"density": {"bar": "met", "least_change_taken_as_resolved": "12%"}, "Young's modulus": {"bar": "missed, with an error in a change of 21% (23% among films), against a bar of 11% and 64% for predicting no change", "least_change_taken_as_resolved": "26%"}, "refractive index": {"bar": "missed, with an error in a change of 4.1% among films, against a bar of 3.5% and 19% for predicting no change", "least_change_taken_as_resolved": "7%"}, "dielectric constant κ": {"bar": "missed, with an error in a change of 37% (45% among films), against a bar of 15% and 90% for predicting no change", "least_change_taken_as_resolved": "57%"}, "mean bond length": {"bar": "missed, with an error in a change of 2.7% among films, against a bar of 2% and 22% for predicting no change", "least_change_taken_as_resolved": "4%"}, "mean coordination number": {"bar": "missed, with an error in a change of 13% (15% among films), against a bar of 10% and 69% for predicting no change", "least_change_taken_as_resolved": "17%"}}}, "atoms_in_the_cell": {"Ga": 10, "In": 2, "O": 63, "Sn": 18, "Zn": 9}, "density_g_per_cm3": 6.395, "youngs_modulus_gpa": 126.519, "mean_coordination": 5.256, "mean_bond_length_angstrom": 2.024, "formation_energy_ev_per_atom": -1.793, "bulk_modulus_gpa": 108.231, "shear_modulus_gpa": 48.468, "failures": [], "structure_from_the_learned_potential": {"cubic_cell_side_angstrom": 10.673, "positions_angstrom": {"Ga": [[7.751, 8.313, 5.89], [8.723, 9.249, 9.027], [7.971, 2.278, 6.8], [6.775, 4.115, 1.017], [2.397, 3.026, 2.381], [8.296, 6.773, 0.546], [8.58, 4.581, 8.862], [3.306, 5.961, 7.599], [10.413, 3.532, 0.463], [5.432, 0.825, 1.981]], "In": [[0.83, 6.189, 9.782], [0.42, 3.108, 5.782]], "O": [[7.81, 6.434, 9.446], [6.483, 7.158, 6.745], [10.141, 5.515, 8.221], [5.065, 1.38, 3.798], [5.476, 7.656, 0.062], [1.054, 10.308, 4.512], [6.862, 9.155, 8.861], [1.782, 6.941, 8.032], [6.299, 9.652, 5.956], [8.952, 9.064, 7.173], [3.652, 3.778, 3.734], [3.824, 9.263, 4.519], [5.033, 3.485, 6.28], [9.825, 2.998, 9.445], [3.216, 2.622, 0.76], [4.154, 0.726, 6.654], [8.766, 2.962, 1.282], [2.074, 1.821, 8.73], [1.762, 4.853, 2.59], [0.866, 0.581, 10.644], [2.529, 9.39, 9.893], [4.321, 8.598, 7.789], [8.826, 9.671, 4.699], [4.475, 2.756, 9.109], [2.661, 4.308, 8.034], [4.718, 0.156, 9.499], [0.867, 9.656, 2.107], [7.28, 5.812, 1.788], [10.159, 2.029, 4.26], [3.913, 0.108, 1.278], [9.818, 5.52, 0.635], [6.86, 1.279, 7.853], [5.003, 5.673, 8.315], [7.469, 2.117, 4.959], [9.452, 4.698, 3.521], [8.946, 6.756, 5.579], [0.786, 10.377, 7.644], [7.233, 3.838, 9.937], [0.582, 2.599, 1.847], [1.502, 7.091, 3.703], [0.874, 8.186, 6.055], [9.831, 1.822, 6.936], [9.143, 0.411, 2.286], [6.501, 1.471, 0.667], [7.029, 7.866, 3.939], [6.451, 10.068, 2.789], [7.907, 4.057, 7.221], [1.043, 5.072, 5.545], [2.239, 2.281, 5.829], [3.111, 6.134, 10.306], [1.322, 4.297, 10.495], [4.953, 4.634, 0.75], [4.472, 6.361, 3.209], [10.257, 8.293, 9.531], [3.628, 8.349, 1.903], [6.627, 4.966, 4.767], [9.39, 7.329, 2.892], [6.702, 3.248, 2.7], [1.055, 7.33, 0.91], [9.114, 0.292, 9.583], [3.662, 6.386, 5.838], [2.349, 1.347, 3.187], [8.346, 8.606, 0.814]], "Sn": [[0.038, 6.503, 6.585], [6.047, 7.304, 8.789], [2.982, 0.908, 10.311], [7.972, 6.067, 3.81], [3.345, 4.135, 10.066], [8.351, 9.189, 2.742], [2.239, 8.894, 3.373], [0.222, 6.13, 2.334], [0.066, 1.282, 8.784], [8.626, 2.834, 3.272], [5.518, 3.314, 4.351], [10.438, 9.822, 6.003], [5.533, 10.372, 7.732], [3.522, 2.56, 7.321], [0.433, 0.846, 2.865], [2.838, 5.579, 4.22], [0.769, 9.197, 0.156], [4.284, 6.484, 1.214]], "Zn": [[3.275, 0.802, 4.834], [6.555, 0.322, 4.641], [6.256, 5.088, 6.738], [2.241, 8.918, 7.947], [8.395, 1.123, 0.51], [4.401, 9.252, 0.09], [4.74, 8.063, 5.933], [5.219, 8.44, 3.262], [6.257, 2.161, 9.521]]}}, "structure_relaxed_by_dft": {"cubic_cell_side_angstrom": 10.656, "positions_angstrom": {"Ga": [[7.747, 8.296, 5.892], [8.698, 9.207, 9.061], [7.964, 2.249, 6.775], [6.749, 4.099, 1.006], [2.405, 3.019, 2.375], [8.287, 6.765, 0.545], [8.573, 4.58, 8.825], [3.3, 5.965, 7.592], [10.402, 3.535, 0.452], [5.426, 0.837, 1.978]], "In": [[0.835, 6.19, 9.758], [0.411, 3.114, 5.785]], "O": [[7.813, 6.439, 9.416], [6.482, 7.132, 6.755], [10.134, 5.507, 8.191], [5.05, 1.371, 3.799], [5.475, 7.625, 0.084], [1.044, 10.314, 4.521], [6.838, 9.133, 8.866], [1.77, 6.952, 8.0], [6.281, 9.623, 5.953], [8.941, 9.051, 7.187], [3.645, 3.764, 3.737], [3.818, 9.251, 4.52], [5.015, 3.466, 6.274], [9.809, 2.994, 9.409], [3.217, 2.614, 0.749], [4.141, 0.713, 6.661], [8.745, 2.983, 1.263], [2.071, 1.815, 8.724], [1.778, 4.858, 2.559], [0.865, 0.581, 10.651], [2.538, 9.382, 9.903], [4.317, 8.563, 7.79], [8.806, 9.662, 4.698], [4.471, 2.756, 9.081], [2.643, 4.301, 8.007], [4.715, 0.158, 9.488], [0.822, 9.63, 2.125], [7.26, 5.803, 1.782], [10.151, 2.039, 4.257], [3.905, 0.1, 1.288], [9.813, 5.518, 0.625], [6.858, 1.251, 7.837], [4.994, 5.642, 8.32], [7.458, 2.101, 4.939], [9.432, 4.691, 3.514], [8.925, 6.734, 5.564], [0.8, 10.349, 7.66], [7.213, 3.855, 9.897], [0.578, 2.603, 1.849], [1.497, 7.079, 3.708], [0.843, 8.199, 6.006], [9.82, 1.77, 6.915], [9.116, 0.431, 2.292], [6.488, 1.514, 0.659], [7.009, 7.858, 3.928], [6.452, 10.055, 2.766], [7.908, 4.039, 7.176], [1.045, 5.07, 5.516], [2.218, 2.265, 5.817], [3.103, 6.141, 10.254], [1.329, 4.291, 10.456], [4.922, 4.627, 0.752], [4.461, 6.344, 3.202], [10.258, 8.254, 9.525], [3.596, 8.337, 1.907], [6.595, 4.963, 4.761], [9.365, 7.326, 2.869], [6.687, 3.239, 2.698], [1.074, 7.312, 0.921], [9.107, 0.283, 9.582], [3.669, 6.373, 5.826], [2.357, 1.322, 3.165], [8.363, 8.612, 0.789]], "Sn": [[0.044, 6.51, 6.56], [6.031, 7.279, 8.786], [2.979, 0.898, 10.304], [7.945, 6.055, 3.805], [3.346, 4.13, 10.038], [8.345, 9.184, 2.735], [2.218, 8.888, 3.388], [0.223, 6.124, 2.335], [0.072, 1.275, 8.781], [8.618, 2.819, 3.251], [5.512, 3.299, 4.35], [10.41, 9.847, 6.015], [5.522, 10.343, 7.726], [3.504, 2.548, 7.307], [0.434, 0.851, 2.864], [2.836, 5.568, 4.213], [0.774, 9.178, 0.17], [4.24, 6.474, 1.211]], "Zn": [[3.265, 0.784, 4.838], [6.544, 0.302, 4.63], [6.235, 5.065, 6.733], [2.257, 8.918, 7.952], [8.382, 1.145, 0.496], [4.437, 9.243, 0.108], [4.747, 8.043, 5.914], [5.204, 8.437, 3.236], [6.254, 2.168, 9.477]]}}, "run_times": ["melt and quench on the learned potential PET-MAD-S 1.6 (with VASP's single points, to correct its pressure), 6 runs (100 to 102 atoms): 3,969 to 7,327 s each on 16 vCPUs (AMD EPYC).", "r²SCAN+rVV10 relaxation in VASP, 6 runs (100 to 102 atoms): 1,119 to 2,124 s each on 16 vCPUs (AMD EPYC, Intel Xeon).", "r²SCAN response to a field in VASP, 4 runs (100 to 102 atoms): 3,416 to 4,449 s each on 16 vCPUs (AMD EPYC).", "r²SCAN+rVV10 force constants in VASP, 4 runs (100 to 102 atoms): 1,539 to 2,723 s each on 16 vCPUs (AMD EPYC, Intel Xeon).", "r²SCAN+rVV10 elastic constants in VASP, 6 runs (100 to 102 atoms): 2,098 to 4,674 s each on 16 vCPUs (AMD EPYC, Intel Xeon).", "HSE06 levels in VASP, 4 runs (100 to 102 atoms): 245 to 479 s each on 16 vCPUs (AMD EPYC, Intel Xeon).", "r²SCAN optical spectrum in VASP, 4 runs (100 to 102 atoms): 1,971 to 2,409 s each on 16 vCPUs (AMD EPYC)."]}